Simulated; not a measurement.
{"formula": "C16H14Cu2I2N4S2", "space_group": "P2_1/c", "property": "effective masses", "method": {"name": "r²SCAN+rVV10 without spin–orbit coupling or phonons, as the bare bands' conductivity masses, averaged over each edge's carriers at 300 K", "program": "The DFT code and BoltzTraP2 26.3.1"}, "notes": ["A carrier's mass is the harmonic mean over directions.", "The distance to the next band is the least at one k-point, among the states within 0.1 eV of the edge.", "Spin–orbit coupling on its heavy atoms can change the masses markedly.", "Values are capped at 50 mₑ. A heavier mass is only rough, and the interpolation's noise can make it far too light.", "Coordinates of k are in the reciprocal axes of the conventional cell.", "The remaining notes are on the crystal's structure and ground state.", "r²SCAN binds monovalent Cu in halides too weakly against divalent Cu and the metal, by 0.3 to 0.5 eV for each Cu atom in our tests against measurement. So it makes the real CuCl, CuBr and CuI unstable, and halides with less Cu too stable.", "r²SCAN+rVV10 puts Cu's and Ag's filled d levels too high, so such a compound's gap is typically 0.6 to 1.1 eV too narrow, and can close."], "caution": "Some of these results are doubtful; see the notes after them.", "values": {"electron_mass_mₑ": 3.8, "electron_masses_by_direction_mₑ": {"along a": 1.6, "along b": 11, "normal to the ab plane": 13}, "electron_density_of_states_mass_mₑ": 4.2, "effective_density_of_conduction_states_at_300_K_per_cm3": 2.2e+20, "conduction_bottom_at": "Γ", "distance_to_the_next_conduction_band_eV": 0.0, "hole_mass_mₑ": 2.9, "hole_masses_by_direction_mₑ": {"along a": 0.97, "along b": "over 50", "normal to the ab plane": "over 50"}, "hole_density_of_states_mass_mₑ": 6.5, "effective_density_of_valence_states_at_300_K_per_cm3": 4.1e+20, "valence_top_at": "Γ", "distance_to_the_next_valence_band_eV": 0.0}, "structure": {"cell": {"a": 4.3, "b": 16.997, "c": 12.667, "beta": 93.12}, "sites": [["Cu", "4e", 0.2017, 0.0974, 0.4629], ["C", "4e", 0.089, 0.0221, 0.1027], ["C", "4e", 0.1124, 0.7487, 0.2578], ["C", "4e", 0.1209, 0.6312, 0.8515], ["C", "4e", 0.1231, 0.0387, 0.9157], ["C", "4e", 0.1413, 0.239, 0.5909], ["C", "4e", 0.2189, 0.6744, 0.7672], ["C", "4e", 0.2146, 0.0617, 0.0184], ["C", "4e", 0.4553, 0.1243, 0.0389], ["N", "4e", 0.0665, 0.1621, 0.578], ["N", "4e", 0.0639, 0.2159, 0.1706], ["H", "4e", 0.1717, 0.7115, 0.1922], ["H", "4e", 0.1549, 0.0402, 0.1829], ["H", "4e", 0.1889, 0.5704, 0.8641], ["H", "4e", 0.2213, 0.0677, 0.8489], ["H", "4e", 0.3681, 0.6486, 0.7105], ["H", "4e", 0.3359, 0.6108, 0.5029], ["H", "4e", 0.5222, 0.1293, 0.1228], ["S", "4e", 0.3595, 0.223, 0.9903], ["I", "4e", 0.335, 0.5538, 0.1326]], "relaxed_in": "r²SCAN+rVV10", "starting_structure": "a measured one from the Crystallography Open Database"}, "ground_state": {"method": "r²SCAN+rVV10", "program": "dft", "energy_above_hull_meV_per_atom": 251, "magnetic_order": "none"}, "notes_on_the_results": {"notes": ["Holes, whose edge lies at Γ: 0.97 mₑ along a, 170 along b and 510 normal to the ab plane, with a harmonic mean of 2.88. Their density-of-states mass, with all bands and valleys, is 6.46 mₑ. At the edge's own wavevector, the next band lies 0.01 eV lower. Among the states within 0.1 eV of the edge, that vertical distance falls to zero.", "With spin–orbit coupling the valence top is at the zone-boundary point k = (0, 0.5, 0.5), so the holes' masses may differ from these."], "on_the_method": {"known_error": "We have no test on bands as narrow as its electrons', whose masses depend strongly on the functional, and whose real carriers often hop as small polarons, while in our tests the holes' masses of nine semiconductors were 13% off HSE06's."}}, "run_times": {"this_property": ["r²SCAN+rVV10 single point with band energies, 6 runs (80 atoms, 12 k-points): from 15 s (bands at 1 k-point) to 2.6 min (bands at 320 k-points) on 16 vCPUs, summing to 8.2 min.", "BoltzTraP2, band interpolation and Boltzmann transport (80 atoms, 8 bands, 238 irreducible k-points): 5 s on 4 vCPUs (AMD EPYC).", "Together these used 2.2 vCPU-hours."]}}